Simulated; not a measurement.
{"formula": "Y2Mo4O15", "space_group": "P2_1/c", "property": "refractive index and optical absorption", "method": {"name": "r²SCAN by independent particles, moved to HSE06's gap, without excitons, local fields, phonons or spin–orbit coupling", "program": "dft", "known_error": "In our tests on 54 crystals with direct gaps over 1.2 eV, it missed the refractive index measured below the gap by 3% on average, while Abbe numbers were about a quarter too high, and absorption near the edge was often only half the measured."}, "notes": ["The onsets share the error of HSE06's gap. In our tests on 35 oxides of early transition metals to which it gave over 4 eV, HSE06's gap was always wider than the measured one, mostly an edge of absorption, by 1.0 eV on average.", "Coordinates of k are in the reciprocal axes of the conventional cell.", "The remaining notes are on the crystal's structure and ground state.", "In a wide-gap oxide of Ti, V, Nb, Ta, Mo or W, the gap in r²SCAN is typically 0 to 15% below the measured edge of absorption, by our tests."], "values": {"refractive_index_at_long_wavelengths": 1.97, "electronic_permittivity": 3.88, "refractive_index_at_589_nm": 2.02, "refractive_index_at_589_nm_by_polarisation": {"at 45° from c": 1.98, "along b": 2.04, "at 30° from a": 2.04}, "birefringence_at_long_wavelengths": 0.062, "birefringence_at_589_nm": 0.065, "abbe_number": 27, "onset_of_direct_absorption_at_1_per_μm_eV": 4.9, "onset_above_band_gap_eV": 0.09, "onset_of_direct_absorption_at_10_per_μm_eV": 5.01, "direct_absorption_at_589_nm_per_μm": 0, "efficiency_of_an_ideal_solar_cell_0.5_μm_thick_by_direct_absorption_percent": 0.0}, "structure": {"cell": {"a": 6.819, "b": 9.604, "c": 10.588, "beta": 105.27}, "sites": [["Y", "4e", 0.2891, 0.023, 0.7246], ["Mo", "4e", 0.1197, 0.0962, 0.1551], ["Mo", "4e", 0.4196, 0.7434, 0.9893], ["O", "2a", 0, 0, 0], ["O", "4e", 0.0523, 0.0292, 0.2913], ["O", "4e", 0.1107, 0.2227, 0.6461], ["O", "4e", 0.2558, 0.6352, 0.3843], ["O", "4e", 0.2815, 0.6528, 0.0821], ["O", "4e", 0.3768, 0.0567, 0.1812], ["O", "4e", 0.3801, 0.168, 0.9006], ["O", "4e", 0.4791, 0.1267, 0.604]], "relaxed_in": "r²SCAN", "starting_structure": "a measured one from the Crystallography Open Database"}, "measured": ["The measured optical gap is about 3.5 eV, from a Tauc plot for an indirect gap, at an unstated temperature, by diffuse reflectance, on a powder, taken here to be of the form with space group P2_1/c (Wang et al., RSC Advances, 2021).", "A measured optical gap includes the effect of vibrations, which usually narrow it, by as much as 1 eV in the widest gaps. The exciton's binding lowers it too, and only some calculations include that. It can lie above a calculated one where the gap is indirect or forbidden, or where it is read from a Tauc plot, which depends on the kind of transition that is assumed."], "ground_state": {"method": "r²SCAN", "program": "dft", "energy_above_hull_meV_per_atom": 0, "magnetic_order": "none"}, "notes_on_the_results": {"notes": ["Every transition is moved up by 1.04 eV, which makes the least direct gap 4.86 eV, as in HSE06. The band gap in HSE06 is 4.80 eV, and without phonons nothing is absorbed between the two.", "The transition across r²SCAN's least direct gap, at the zone-boundary point k = (0.5, 0, 0), is weak: its Kane energy 2|p|²/m is 0.01 eV, as a mean over polarisations. The first transition at that point whose mean Kane energy is 1 eV or more lies 0.99 eV higher.", "The polarisations' onsets lie close together: their spread, from where one reaches 1 per μm to where all do, is 0.05 eV.", "Up to 12 eV, the mean ε₂, smoothed, has peaks of 8.0 at 6.2 eV, 4.8 at 9.6 eV and 4.2 at 11.3 eV."]}, "run_times": {"this_property": ["HSE06 single point with band energies (42 atoms, 12 k-points, bands at 2 k-points): 6.7 min on 32 vCPUs (Intel Xeon).", "r²SCAN single point with independent-particle optics, 2 runs (42 atoms, 24 k-points): 35 s (1 k-point for the optics, 136 empty bands) and 30 min (197 empty bands) on 16 vCPUs (Intel Xeon).", "Together these used 12 vCPU-hours."]}}